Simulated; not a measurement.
{"formula": "Fe4CoAl", "space_group": "P4/mmm", "property": "orbital make-up of the electronic states", "method": {"name": "r²SCAN, with Löwdin's projections of the states", "program": "our DFT code", "known_error": "In our tests on 61 crystals, our DFT code and VASP agreed within 0.05 eV on a centre and 1 point on a share nine times in ten, but another choice of orbitals often changes a share by 10 to 60% of itself, and typically moves a centre by 0.1 eV, or by 0.3 for an early metal's d and 0.7 for a metal's p."}, "notes": ["Our DFT code projects the states on free atoms' orbitals, made orthogonal by Löwdin's method, and our own script averages over energy, so counts and shares are approximate.", "A shell's centre is the mean energy of the middle 80% of its filled states, over all its element's atoms, and its marks are the means around their 10% and 90% points. Its count includes its share of the bonds, so a formally empty shell has one too.", "Energies are from the Fermi level, and states are counted down to −12 eV, or −17 for Al 3p. A shell may have gaps between its marks, so its centre is a mean and needn't be a level. Weight in a distant band can pull a mark far out, and the centre too.", "Densities of states are of both spins, and are converged to about 5%, except beside narrow peaks and in dips. Those at the Fermi level are averaged over about 0.1 eV, so beside a steep edge they take in its tail.", "The rest of the states lies in shells that aren't named, such as most elements' outer s, or in no orbital, as between the atoms. Most metals' empty p shells aren't projected on, so their neighbours' counts and shares take in part of that weight.", "The remaining notes are on the crystal's structure and ground state.", "r²SCAN puts the magnetic metals Cr, Fe and Co too low in energy beside many of their compounds, so one that has been made can seem unstable, most of all where that element is among its competing phases.", "r²SCAN can give a metal moments that are too large, or that the real one lacks, and can choose the wrong order."], "values": {"filled_shells": {"Fe 3d": {"electrons_per_atom": 6.8, "centre_eV": -2.73, "lower_mark_eV": -4.8, "upper_mark_eV": -1.0}, "Co 3d": {"electrons_per_atom": 7.7, "centre_eV": -2.73, "lower_mark_eV": -4.7, "upper_mark_eV": -1.2}, "Al 3p": {"electrons_per_atom": 2.6, "centre_eV": -4.05, "lower_mark_eV": -7.6, "upper_mark_eV": -1.2}}, "states_at_the_fermi_level_per_eV_per_atom": 0.59, "mean_states_per_eV_per_atom_in_ranges_from_the_fermi_level": {"−1.5 to 0 eV": 0.86, "−0.3 to 0 eV": 0.49, "0 to 0.3 eV": 0.57, "0 to 1.5 eV": 0.69}, "shares_at_the_fermi_level_percent": {"Fe 3d": 69, "Co 3d": 13, "Al 3p": 6, "the rest": 13}, "states_at_the_fermi_level_per_eV_per_atom_of_its_element": {"Fe 3d": 0.6, "Co 3d": 0.45, "Al 3p": 0.19}}, "structure": {"cell": {"a": 2.947, "c": 8.205}, "sites": [["Fe", "2g", 0, 0, 0.329], ["Fe", "2h", 0.5, 0.5, 0.1655], ["Co", "1a", 0, 0, 0], ["Al", "1d", 0.5, 0.5, 0.5]], "relaxed_in": "r²SCAN", "starting_structure": "a calculated one from the Alexandria database"}, "ground_state": {"method": "r²SCAN", "program": "our DFT code", "energy_above_hull_meV_per_atom": 74, "magnetic_order": "ferromagnetic"}, "notes_on_the_results": {"notes": ["Within 1.5 eV of the Fermi level the density of states, per eV and atom and averaged over about 0.1 eV, is highest (1.73) at −1.45 eV. Within 1.5 eV of the Fermi level it is lowest (0.34) at +0.75 eV."]}, "run_times": {"this_property": ["Our DFT code, r²SCAN single point with density of states (6 atoms, 720 k-points, 3,872-point k-mesh for the density of states, spin-polarised): 21 s on 16 vCPUs (AMD EPYC)."]}}